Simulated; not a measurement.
{"formula": "Pt7Cu4", "space_group": "P1", "property": "relaxed structure and formation energy", "method": {"name": "r²SCAN", "program": "dft", "known_error": "On alloys and other crystals with few anions or none in our tests, it missed measured formation enthalpies by 0.05 eV per atom and volumes by 1.5% on average. Its competing phases and elements may have used any of our builds. Put on one zero, their energies agreed within 0.13 meV per atom in nine of ten, but about one magnetic run in fifty ended in another state."}, "notes": ["A learned potential took the relaxation's first steps, and DFT finished it. No distortion of lower symmetry was looked for, except any that an order of spins or orbitals brings, so the crystal may be unstable against one.", "The values with spin–orbit coupling rest on a further run, with no atom moved. All the others leave it out.", "The hull is built from a list of measured and predicted phases of these elements, in the same method. Most of those were relaxed by a learned potential and then loosely by DFT, which in a few left the potential's cell as it was.", "In our tests the cohesive energies of 22 transition metals missed by 0.4 eV per atom on average, and a compound carries its elements' errors in proportion.", "The states at the Fermi level are averaged over about 0.1 eV.", "A label such as Pt1 counts that element's sites, in the structure's order.", "The formation energy is relative to fcc Pt and fcc Cu."], "structure": {"cell": {"a": 4.693, "b": 4.689, "c": 7.184, "alpha": 96.11, "beta": 90.19, "gamma": 99.7}, "sites": [["Pt", "1a", 0, 0, 0], ["Pt", "1a", 0.0825, 0.5364, 0.1896], ["Pt", "1a", 0.1786, 0.0848, 0.3668], ["Pt", "1a", 0.3642, 0.1706, 0.7175], ["Pt", "1a", 0.4567, 0.7195, 0.903], ["Pt", "1a", 0.6303, 0.8096, 0.2833], ["Pt", "1a", 0.907, 0.4514, 0.8057], ["Cu", "1a", 0.2725, 0.628, 0.5449], ["Cu", "1a", 0.5434, 0.267, 0.0911], ["Cu", "1a", 0.7237, 0.3583, 0.4546], ["Cu", "1a", 0.8155, 0.9023, 0.6333]], "relaxed_in": "r²SCAN", "before_relaxation": {"source": "a calculated one from the Alexandria database", "space_group": "P1", "cell": {"a": 4.741, "b": 4.745, "c": 7.242, "alpha": 96.1, "beta": 90.16, "gamma": 99.66}, "sites": [["Pt", "1a", 0, 0, 0], ["Pt", "1a", 0.0836, 0.5373, 0.189], ["Pt", "1a", 0.1791, 0.086, 0.3669], ["Pt", "1a", 0.3635, 0.1724, 0.7186], ["Pt", "1a", 0.4563, 0.7204, 0.9032], ["Pt", "1a", 0.6313, 0.811, 0.2822], ["Pt", "1a", 0.9058, 0.4512, 0.8071], ["Cu", "1a", 0.2716, 0.6295, 0.545], ["Cu", "1a", 0.5435, 0.2681, 0.0914], ["Cu", "1a", 0.723, 0.3585, 0.4547], ["Cu", "1a", 0.8151, 0.9027, 0.6333]]}}, "values": {"formation_energy_eV_per_atom": -0.11, "energy_above_hull_meV_per_atom": 50, "cohesive_energy_eV_per_atom": 5.14, "band_gap_eV": 0.0, "states_at_fermi_level_per_eV_per_atom": 1.0, "unenhanced_sommerfeld_coefficient_mJ_per_K2_per_mol_of_atoms": 2.35, "density_g_per_cm3": 17.36, "volume_Å3_per_atom": 14.08, "magnetic_order": "none", "formation_energy_with_spin_orbit_eV_per_atom": -0.105, "band_gap_with_spin_orbit_eV": 0.0, "states_at_fermi_level_with_spin_orbit_per_eV_per_atom": 0.9, "dimensions_of_bonding": 3, "is_polar": true, "nearest_neighbours_Å": {"Pt–Cu": 2.62, "Pt–Pt": 2.63}, "neighbours": {"Pt1": "3 Cu (1 at 2.69, 1 at 2.71 and 1 at 2.74 Å) and 9 Pt at 2.70 to 2.80 Å [cuboctahedron]", "Pt2 and Pt5": "4 Cu at 2.65 to 2.74 Å and 8 Pt at 2.68 to 2.84 Å [cuboctahedron]", "Pt3 and Pt4": "6 Pt at 2.63 to 2.75 Å and 6 Cu at 2.66 to 2.78 Å [cuboctahedron]", "Pt6": "6 Cu at 2.62 to 2.76 Å and 6 Pt at 2.70 to 2.82 Å [cuboctahedron]", "Pt7": "5 Cu at 2.63 to 2.79 Å and 7 Pt at 2.69 to 2.84 Å [cuboctahedron]", "Cu1 and Cu4": "8 Pt at 2.62 to 2.74 Å and 4 Cu at 2.69 to 2.72 Å [cuboctahedron]", "Cu2": "11 Pt at 2.69 to 2.79 Å and 1 Cu at 2.71 Å [cuboctahedron]", "Cu3": "7 Pt at 2.63 to 2.71 Å and 5 Cu at 2.69 to 2.72 Å [cuboctahedron]"}, "lowest_mixture_of_other_formulas": [{"formula": "Pt3Cu", "space_group": "Cmmm", "share_of_atoms": 0.545, "formation_energy_eV_per_atom": -0.141, "structure_is_from": "Alexandria"}, {"formula": "PtCu", "space_group": "R-3m", "share_of_atoms": 0.455, "formation_energy_eV_per_atom": -0.184, "structure_is_from": "the Materials Project"}], "energy_above_that_mixture_meV_per_atom": 50}, "notes_on_the_results": {"notes": ["Another structure of this formula, one from Alexandria in space group P-1, lies 16 meV per atom below the crystal. That structure has a formation energy of −0.127 eV per atom and 14.1 Å³ per atom, and is listed with 11 atoms in its primitive cell. On its own mesh of k-points, that structure's gap is zero in r²SCAN.", "No lower state came from starting with parallel or opposed spins."]}, "run_times": {"relaxation_and_ground_state": ["The learned potential PET-MAD, first guess at the structure, which DFT may not use (11 atoms): 11 s on 4 vCPUs (Intel Xeon).", "r²SCAN single point (11 atoms, 60 k-points, spin-polarised): 2.1 min on 4 vCPUs (Intel Xeon).", "r²SCAN single point, 14 runs (11 atoms): from 12 s (224 k-points, light settings) to 71 s (224 k-points, spin-polarised, light settings) on 16 vCPUs, summing to 6.8 min.", "r²SCAN relaxation (11 atoms, 240 k-points, 5 steps): 24 s on 16 vCPUs (Intel Xeon).", "r²SCAN single point with band energies (11 atoms, 324 k-points, bands at 706 k-points): 49 s on 16 vCPUs (Intel Xeon).", "r²SCAN single point with density of states (11 atoms, 120 k-points, 960-point k-mesh for the density of states): 33 s on 16 vCPUs (Intel Xeon).", "r²SCAN+SOC single point with density of states (11 atoms, 120 k-points, 960-point k-mesh for the density of states): 2.3 min on 16 vCPUs (Intel Xeon).", "Together these used 3.1 vCPU-hours."]}}